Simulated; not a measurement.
{"formula": "Sr5In2Bi6", "space_group": "Pbam", "property": "surface energy and work function", "of": {"face": "(1 0 0)", "termination": "Bi (out of SrBi), with Sr (out of SrBi2) at 0.30 Å, In at 1.72 Å, Sr at 2.11 Å, Bi at 2.69 Å, SrBi at 3.93 Å, 2 Bi (out of SrBi2) at 4.22 Å, Sr (out of SrBi) at 4.50 Å and In at 5.64 Å beneath it as cut"}, "method": {"name": "r²SCAN+rVV10 on a slab", "program": "dft", "known_error": "In our r²SCAN tests, work functions were 0.2 eV too low on average and up to 0.7 (37 faces of 16 crystals), and five elements' mean surface energies within 21% of measurement; compounds' are untested."}, "notes": ["The surface stress is rough: in our test on one face of a metal, it went from 0.8 to 1.9 N/m with the mesh and the thickness.", "The cut isn't flat, but goes round some atoms.", "The cut breaks 13.6 Sr–Bi (3.36 to 3.53 Å) and 1.7 Sr–Sr (3.93 Å) bonds per nm², for the two new faces together.", "The slab is bare and stoichiometric. A learned potential (PET-OMat) chose its cut and starting positions, from which r²SCAN+rVV10 relaxed it. A reconstruction may have been missed, and no other thickness was tried.", "The values leave out spin–orbit coupling."], "structure": {"cell": {"a": 7.837, "b": 24.669, "c": 4.758}, "sites": [["Sr", "2a", 0, 0, 0], ["Sr", "4g", 0.0355, 0.4112, 0], ["Sr", "4g", 0.2311, 0.2448, 0], ["In", "4h", 0.1807, 0.1208, 0.5], ["Bi", "4g", 0.0386, 0.8642, 0], ["Bi", "4h", 0.0077, 0.6882, 0.5], ["Bi", "4h", 0.1956, 0.5024, 0.5]], "relaxed_in": "r²SCAN+rVV10", "starting_structure": "a calculated one from the Materials Project", "slab": {"atoms": 52, "thickness_A": 15.7, "surface_cell": {"a": 4.76, "b": 24.67, "gamma": 90.0}}}, "values": {"surface_energy_J_per_m2": 0.64, "work_function_eV": 3.33, "tensile_surface_stress_averaged_over_directions_N_per_m": 0.3, "outer_atoms_move_out_from_slab_middle_A": {"Bi": -0.04}}, "ground_state": {"method": "r²SCAN+rVV10", "program": "dft", "energy_above_hull_meV_per_atom": 0, "magnetic_order": "none"}, "run_times": {"this_property": ["The learned potential PET-OMat, first guess at the structure, which DFT may not use (26 atoms): 9 s on 4 vCPUs (AMD EPYC).", "The learned potential PET-OMat, screening and relaxations of candidate slabs, 3 runs (at most 112 atoms): from 60 s (1 face) to 12 min (13 faces) on 16 vCPUs, summing to 15 min.", "r²SCAN+rVV10 relaxation in a fixed cell (52 atoms, 16 k-points, cell with vacuum, 5 steps): 10 s on one H100 GPU.", "r²SCAN+rVV10 relaxation in a fixed cell (104 atoms, 8 k-points, cell with vacuum, 6 steps): 6.0 min on 16 vCPUs (AMD EPYC).", "r²SCAN+rVV10 single point, 3 runs: from 58 s (26 atoms, 240 k-points) to 4.9 min (104 atoms, 12 k-points, cell with vacuum) on 16 vCPUs (AMD EPYC), summing to 8.7 min.", "r²SCAN+rVV10 single point (52 atoms, 120 k-points): 7 s on one H100 GPU.", "r²SCAN+rVV10 relaxation in a fixed cell, 2 runs (cell with vacuum): 97 s (26 atoms, 40 k-points, 5 steps) and 5.2 min (52 atoms, 16 k-points, 6 steps) on 16 vCPUs (Intel Xeon).", "r²SCAN+rVV10 single point, 4 runs: from 62 s (26 atoms, 84 k-points, cell with vacuum) to 2.9 min (52 atoms, 36 k-points, cell with vacuum) on 16 vCPUs, summing to 7.8 min.", "Together these used 12 vCPU-hours and 17 s of an H100.", "These runs were for 4 cuts of its faces together."]}}